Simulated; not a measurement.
{"formula": "C20H44Li2N4", "space_group": "P-1", "property": "surface energy and band edges", "of": {"face": "(1 0 -1)", "termination": "H (out of C2H3), with H at 0.48 Å, H at 0.80 Å, CH at 1.02 Å, H at 1.19 Å, H at 1.29 Å, C2H2 (out of C2H3) at 1.48 Å and H at 1.68 Å beneath it as cut"}, "method": {"name": "r²SCAN+rVV10 on a slab, with HSE06 for the band edges that are marked so", "program": "dft", "known_error": "In our tests on ten faces, ionisation energies were on average 0.4 eV off in HSE06 and 0.8 in r²SCAN, and up to 1.1 and 1.7 too low (MgO), and seven faces' affinities 0.3 and 0.4 eV off on average, and up to 0.9 and 1.2; the surface energy is untested."}, "notes": ["Layers, chains or molecules can stay where the learned potential left them, with forces under the limit, so the outer atoms' moves are unsure.", "The cut isn't flat, but goes round some atoms.", "The cut breaks no bond between nearest neighbours.", "The slab is bare and stoichiometric. A learned potential (PET-OMat) chose its cut and starting positions, from which r²SCAN+rVV10 relaxed it, with its middle held. A reconstruction may have been missed.", "The remaining notes are on the crystal's structure and ground state.", "The gap in r²SCAN+rVV10 is typically 20 to 30% too narrow, by our tests."], "structure": {"cell": {"a": 7.674, "b": 8.805, "c": 9.04, "alpha": 108.26, "beta": 111.68, "gamma": 91.66}, "sites": [["Li", "2i", 0.0519, 0.3752, 0.0087], ["C", "2i", 0.0004, 0.4388, 0.6948], ["C", "2i", 0.043, 0.2803, 0.5921], ["C", "2i", 0.0923, 0.0109, 0.9886], ["C", "2i", 0.1399, 0.8369, 0.5296], ["C", "2i", 0.1853, 0.5558, 0.8068], ["C", "2i", 0.2572, 0.2382, 0.2498], ["C", "2i", 0.2627, 0.8544, 0.4348], ["C", "2i", 0.2862, 0.6871, 0.3296], ["C", "2i", 0.3513, 0.191, 0.0186], ["C", "2i", 0.4223, 0.709, 0.2486], ["N", "2i", 0.1058, 0.5856, 0.2078], ["N", "2i", 0.1878, 0.1803, 0.0639], ["H", "2i", 0.0647, 0.9706, 0.8536], ["H", "2i", 0.0854, 0.5089, 0.4011], ["H", "2i", 0.1257, 0.3059, 0.5241], ["H", "2i", 0.1324, 0.2267, 0.6822], ["H", "2i", 0.1105, 0.9549, 0.5938], ["H", "2i", 0.1389, 0.2401, 0.2889], ["H", "2i", 0.1625, 0.6755, 0.8745], ["H", "2i", 0.1884, 0.9346, 0.0448], ["H", "2i", 0.1958, 0.9189, 0.3473], ["H", "2i", 0.2186, 0.7887, 0.6291], ["H", "2i", 0.2614, 0.5736, 0.7309], ["H", "2i", 0.2784, 0.5091, 0.9014], ["H", "2i", 0.3062, 0.1407, 0.8811], ["H", "2i", 0.3332, 0.362, 0.3018], ["H", "2i", 0.3532, 0.1608, 0.3032], ["H", "2i", 0.359, 0.6293, 0.425], ["H", "2i", 0.3651, 0.7728, 0.1592], ["H", "2i", 0.4018, 0.9268, 0.5244], ["H", "2i", 0.4165, 0.3176, 0.0637], ["H", "2i", 0.4494, 0.5925, 0.1792], ["H", "2i", 0.4605, 0.1249, 0.077], ["H", "2i", 0.4412, 0.2201, 0.6548]], "relaxed_in": "r²SCAN+rVV10", "starting_structure": "a measured one from the Crystallography Open Database", "slab": {"atoms": 210, "thickness_A": 20.3, "surface_cell": {"a": 8.81, "b": 9.45, "gamma": 108.9}}}, "values": {"surface_energy_J_per_m2": 0.098, "ionisation_energy_eV": 3.63, "electron_affinity_eV": 0.24, "ionisation_energy_hse06_eV": 4.18, "electron_affinity_hse06_eV": -0.16, "tensile_surface_stress_averaged_over_directions_N_per_m": 0.1, "outer_atoms_move_out_from_slab_middle_A": {"H": 0.06}}, "ground_state": {"method": "r²SCAN+rVV10", "program": "dft", "energy_above_hull_meV_per_atom": 102, "magnetic_order": "none"}, "notes_on_the_results": {"notes": ["The remaining notes are on the crystal's structure and ground state.", "Its volume ends 6% smaller than in the measured structure from which it began. The calculation leaves out thermal and zero-point expansion."]}, "run_times": {"this_property": ["The learned potential PET-OMat, first guess at the structure, which DFT may not use (70 atoms): 30 s on 4 vCPUs (AMD EPYC).", "The learned potential PET-OMat, screening and relaxations of candidate slabs, 6 runs: from 11 s (at most 128 atoms) to 16 min (at most 200 atoms, 7 faces) on 16 vCPUs, summing to 31 min.", "r²SCAN+rVV10 relaxation in a fixed cell, 6 runs (cell with vacuum): from 27 s (140 atoms, 4 k-points, 7 steps) to 1.7 min (210 atoms, 4 k-points, 9 steps) on 16 vCPUs (Intel Xeon), summing to 7.0 min.", "r²SCAN+rVV10 single point, 12 runs: from 13 s (70 atoms, 36 k-points) to 64 s (210 atoms, 9 k-points, cell with vacuum) on 16 vCPUs, summing to 6.0 min.", "r²SCAN+rVV10 single point with band energies, 5 runs: from 4 s (70 atoms, 12 k-points, bands at 1 k-point) to 2.8 min (210 atoms, 9 k-points, bands at 20 k-points, cell with vacuum) on 16 vCPUs, summing to 6.1 min.", "HSE06 single point with band energies (70 atoms, 12 k-points, bands at 4 k-points): 38 s on 16 vCPUs (Intel Xeon).", "HSE06 single point, 3 runs (140 atoms, 4 k-points, cell with vacuum): 50 s to 2.6 min each on 16 vCPUs, summing to 6.0 min.", "Together these used 15 vCPU-hours.", "These runs were for 3 cuts of its faces together."]}}